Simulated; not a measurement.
{"formula": "Sr4Cu3Ga", "space_group": "Pmm2", "property": "optical response and colour of a metal", "method": {"name": "r²SCAN", "program": "dft", "known_error": "In our tests on 21 metals, its reflectance near 633 nm missed the measured one by 4 percentage points in the median, but by 19 to 28 in copper, TiN and AuAl₂, and in an earlier test by 38 in VN."}, "notes": ["The spectrum is that of independent particles, without local fields or spin–orbit coupling. The free electrons' damping isn't calculated, but taken as 0.1 eV. The transitions between bands are smeared by 0.1 eV, and their lifetimes, which would smooth peaks and dips, are left out.", "A reflectance is a flat surface's at normal incidence, and the colour is that of its mirror reflection in daylight. They and ε are means over polarisations. The film is free-standing and has that mean ε, and the sunlight is AM1.5G. The sphere is far smaller than the wavelength, and a value for a range is a mean over photon energy. The dip is the lowest clear local minimum from 390 to 750 nm, and its place is only rough.", "r²SCAN puts the filled d bands of Cu too high, so any transitions from them begin too low, in a true metal by some tenths of an eV.", "The lowest plasmon is taken as the first energy at which ε₁ rises through zero with an ε₂ under 2, or under 5 if that zero is sharp. The strongest peak of energy loss can lie far higher. Over 8 eV ε₁ often grazes zero, so the plasmon can be many eV wide, and another zero could have counted. Its energy hasn't been tested against measurement."], "values": {"unscreened_plasma_energy_of_free_electrons_eV": 3.44, "least_unscreened_plasma_energy_over_polarisations_eV": 1.96, "polarisation_of_plasmon_and_onset": "along a", "lowest_plasmon_eV": 9.84, "interband_onset_eV": null, "reflectance_percent": {"450 nm": 44, "550 nm": 59, "633 nm": 59, "650 nm": 60}, "permittivity_at_633_nm": {"ε1": -5.5, "ε2": 8.9}, "dip_in_reflectance": {"wavelength_nm": 420, "reflectance_percent": 37}, "interband_ε2": {"0.5 eV": 60, "0.75 eV": 36, "1 eV": 21, "1.25 eV": 19, "1.5 eV": 14, "2 eV": 8.8, "3 eV": 5.4, "5 eV": 2.8}, "plasmonic_quality_−ε1/ε2_at_633_nm": 0.62, "colour_CIELAB": {"L*": 81, "a*": -5, "b*": 13, "C*": 14}, "sunlight_absorbed_by_an_opaque_piece_percent": 38, "daylight_through_a_10_nm_film_percent": 45, "width_of_hyperbolic_range_eV": 0.0, "absorption_of_a_small_sphere_in_water_um2_per_um3": {"400 to 700 nm": 39, "700 to 1350 nm": 7.4}, "mean_interband_ε2_from_800_to_2500_nm": 27}, "structure": {"cell": {"a": 4.473, "b": 4.574, "c": 11.337}, "sites": [["Sr", "1a", 0, 0, 0], ["Sr", "1b", 0, 0.5, 0.498], ["Sr", "1c", 0.5, 0, 0.7117], ["Sr", "1d", 0.5, 0.5, 0.2187], ["Cu", "1a", 0, 0, 0.3106], ["Cu", "1b", 0, 0.5, 0.8115], ["Cu", "1c", 0.5, 0, 0.4076], ["Ga", "1d", 0.5, 0.5, 0.9088]], "relaxed_in": "r²SCAN", "starting_structure": "a calculated one from the Alexandria database"}, "ground_state": {"method": "r²SCAN", "program": "dft", "energy_above_hull_meV_per_atom": 55, "magnetic_order": "none"}, "notes_on_the_results": {"notes": ["The free electrons' plasma energy is 3.44 eV (4.2 along a, 3.7 along b and 2.0 along c). The plasmon is given for light polarised along a, where the crystal conducts best. With the transitions between bands, the lowest plasmon lies at 9.84 eV, where that polarisation's ε₁ rises through zero and ε₂, with the free electrons' part, is 0.66. By axis, the lowest plasmons are: none under 8 eV along a, 7.31 eV (a zero at 2.93 eV is too damped) along b and none under 8 eV (a zero at 0.20 eV is too damped) along c.", "Up to 8 eV, the mean ε₂ of the transitions between bands has a local peak of 6.0 at 3.2 eV. For light polarised along a, the ε₂ of the transitions between bands is already over 1 at 0.3 eV, the lowest energy that is looked at, so no onset is given. A clear window, in which it stays under 1 just above the plasmon, is looked for only where the plasmon lies under 5 eV.", "At 633 nm, by axis, ε is −12 + 6.3i along a, −3.3 + 6.5i along b and −1.5 + 14i along c. Depending on the polarisation, it reflects 78% along a, 49% along b and 50% along c, a contrast of 29 points.", "Between 0.5 and 5 eV, a small sphere of it in water absorbs with its most prominent peak at 4.60 eV, where its cross-section for each volume is 118 μm² per μm³ and ε is −2.6 + 2.6i for the polarisation that absorbs most. The sphere's plasmon needs ε₁ near −3.5 and a small ε₂.", "From 4.76 eV to 5.11 eV, ε₁ is negative for one polarisation and positive for another, and that is the widest of several such stretches. But to count as hyperbolic it has to be larger in size than ε₂ in both, and no such range is 0.05 eV wide. Within that stretch it comes nearest at 4.88 eV, where ε is −0.88 + 2.3i along a, 0.10 + 3.5i along b and −1.6 + 2.4i along c."]}, "run_times": {"this_property": ["r²SCAN single point with independent-particle optics (8 atoms, 240 k-points, 60-point k-mesh for the optics, 141 bands, k·p interpolation between the k-points): 2.1 min on 4 vCPUs (AMD EPYC)."]}}